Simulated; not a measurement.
{"material": "amorphous SiO₂/largely crystalline HfO₂ with an oxide layer of 75% Lu and 25% Be", "family": "dipole layers between amorphous silica and largely crystalline hafnia", "design": {"dopant": "Lu", "codopant": "Be", "share": 25}, "added_cations_1e14_per_cm2": {"Be": 1.81, "Lu": 5.44}, "method": "Learned potentials made this structure. NEP89 quenched the two films, and PET-MAD relaxed them, and then, with every mass set to 25 u, melted the middle of the stack at 5000 K, held it at 3200 K for 4.5 ps, cooled it to 1400 K in 9 ps and then to 100 K, and relaxed it. r²SCAN at 500 eV (PAW, Γ point, dipole correction) then relaxed it for up to 12 steps, towards 0.12 eV/Å. Atoms tagged 0 stayed where the potentials put them, and those tagged 2 moved as one body. The undoped stacks' and crystalline oxides' values were calculated beforehand in the DFT code, with the same PAW files. A threshold shift is the vacuum step of a blank, which is the same stack with a layer of HfO₂, less this stack's.", "check_against_measurements": "This method missed its check: for six elements, differences between mean shifts were 0.32 V off, where 0.25 was allowed and predicting no change gives 0.44. That supports a large change's direction, and not its size. The other quantities are unchecked. No measured shift was compared for Be. No measured shift was compared for Lu.", "limits": "There is no silicon channel, gate metal or fixed charge, and the layer was put at the interface by hand. The potentials have no explicit long-range electrostatics. PET-MAD's energies favour large dipoles more than r²SCAN's do, so it probably exaggerates differences between layers. The slab's free faces can set its gap. The melt's height is fixed by an assumed volume for each oxide, which the added thickness mostly repeats.", "note": "This is one small glass. Its step scatters from glass to glass by 0.6 to 1.2 V, depending on the layer, so only the mean of many is a prediction. A state's shares are as the DFT code divides it among the atoms, and another division would give other shares.", "zero_of_the_shifts": "The blank only adds HfO₂ to HfO₂, which should shift nothing, yet its vacuum step lies 0.26 ± 0.05 V from that of the stack with no layer, for an unknown cause. So the zero of these shifts is unsure by about that much, and those from the blank were mostly more negative than the measured ones. This layer's mean shift is negative from the blank and positive from the stack with no layer, so the calculation doesn't show which way it moves a threshold.", "threshold_shift_of_all_cells_V": {"mean": -0.246, "standard_error": 0.077, "cells": 128, "mean_from_the_stack_with_no_layer": 0.019}, "r2SCAN": {"vacuum_step_hafnia_less_silica_eV": -0.802, "slab_gap_eV": 4.167, "highest_filled_state_shares": {"Si": 0.02, "O": 0.93, "Hf": 0.02, "Be": 0.0, "Lu": 0.04}, "lowest_empty_state_shares": {"Si": 0.01, "O": 0.48, "Hf": 0.44, "Be": 0.0, "Lu": 0.07}, "threshold_shift_V": -0.725, "largest_force_left_eV_per_angstrom": 0.109, "dopants": {"Be": {"effective_coordination_number": 2.96, "oxygen_bond_angstrom": 1.562, "share_of_its_oxygens_on_Si": 0.5, "share_of_its_oxygens_on_Hf": 0.83}, "Lu": {"effective_coordination_number": 4.97, "oxygen_bond_angstrom": 2.201, "share_of_its_oxygens_on_Si": 0.46, "share_of_its_oxygens_on_Hf": 0.64}}, "Si_O_Si_bridges": 40, "oxygens_on_one_Si": 16, "O_O_bonds": 0}, "structure_from_the_learned_potentials": {"cell_angstrom": [10.5, 10.5, 29.0], "elements": "Si Si O O Si O Si O Si Si O O O O O O Si O O Si O O Si O O O O O Si O O O O Si O O Si Si O O Si O Si Si O O Si Si O O O O O O Si O O O O O O O Si O O Si O Si Si O O Si O O O Hf Hf O Hf Hf O Hf Hf O O O O O O Hf O O O O O O O O O Hf Hf O O O Hf Hf O O O Hf O O O O Hf O Hf O O Hf Hf O Hf Hf Hf Hf O O O O O Hf O Hf O O O O O Hf O O O Hf Be O Lu Lu Lu O O O O O O Be Lu O O O Lu Lu O", "tags": "1010111100011110001000011011000000011001111000111010100111000110000100011122122211121221221112212221211211121222212111221211212111222211212111221111111111111111111", "positions_angstrom": [[10.226, 1.39, 12.449], [3.743, 7.962, 6.307], [10.173, 4.742, 14.932], [6.683, 7.696, 8.202], [9.932, 6.008, 13.91], [1.261, 7.686, 9.791], [5.653, 8.327, 11.207], [2.719, 5.641, 9.424], [7.82, 4.75, 7.36], [2.595, 2.684, 7.637], [5.491, 1.182, 6.474], [3.952, 2.83, 12.715], [3.26, 5.258, 12.652], [5.532, 9.199, 15.137], [6.054, 9.555, 10.203], [7.615, 5.301, 8.879], [2.109, 6.927, 8.617], [10.08, 1.79, 8.473], [6.289, 6.928, 10.609], [6.416, 6.373, 9.087], [4.412, 10.348, 8.436], [3.906, 3.559, 7.956], [4.159, 0.345, 6.899], [6.457, 8.859, 12.569], [8.441, 5.888, 13.232], [9.396, 4.462, 7.197], [5.683, 0.1, 17.583], [4.101, 8.077, 11.491], [6.806, 7.455, 6.59], [1.114, 6.364, 7.485], [6.284, 1.548, 8.97], [2.072, 2.208, 9.073], [2.573, 7.153, 5.455], [4.028, 4.717, 9.077], [5.128, 5.672, 8.424], [0.332, 1.432, 10.949], [10.454, 8.769, 9.534], [6.64, 1.864, 7.404], [7.368, 5.939, 6.335], [4.621, 1.13, 10.864], [1.886, 10.158, 13.574], [0.627, 5.88, 12.803], [6.89, 8.242, 15.292], [9.496, 8.738, 6.662], [3.752, 9.564, 6.007], [1.523, 3.654, 6.963], [4.061, 1.217, 12.37], [0.759, 1.246, 9.444], [4.591, 4.257, 10.556], [0.493, 5.216, 5.267], [5.885, 4.752, 12.986], [6.892, 3.44, 7.127], [0.29, 10.478, 13.271], [9.544, 8.254, 8.224], [1.056, 6.641, 5.893], [10.235, 7.338, 14.756], [9.646, 8.78, 10.896], [0.824, 10.126, 9.179], [3.296, 7.754, 7.872], [2.926, 1.389, 6.746], [8.011, 1.134, 7.007], [2.647, 0.4, 12.325], [4.499, 4.312, 12.194], [10.473, 7.84, 5.71], [5.292, 7.533, 5.975], [9.605, 1.288, 6.979], [10.063, 10.273, 6.597], [5.356, 0.392, 9.64], [0.107, 3.94, 6.259], [7.954, 8.522, 6.12], [10.096, 2.412, 5.871], [7.039, 5.438, 13.976], [2.482, 0.369, 14.872], [2.035, 8.524, 13.693], [1.84, 4.032, 21.916], [8.559, 0.53, 23.298], [4.065, 0.128, 16.066], [4.558, 7.536, 21.722], [3.313, 0.533, 23.307], [5.974, 2.282, 22.197], [5.265, 7.498, 18.065], [9.619, 0.744, 19.66], [1.446, 2.362, 17.172], [9.81, 4.035, 21.712], [2.777, 0.779, 17.551], [9.809, 0.534, 21.715], [4.609, 2.286, 23.674], [5.785, 9.086, 20.118], [4.558, 0.536, 21.72], [0.726, 5.783, 22.197], [0.451, 2.34, 20.099], [6.461, 6.869, 14.514], [5.475, 2.513, 19.69], [9.807, 7.534, 21.712], [1.839, 7.535, 21.917], [2.949, 8.871, 16.6], [9.857, 2.285, 23.672], [7.417, 9.284, 23.721], [7.416, 5.778, 23.726], [6.72, 9.058, 18.416], [5.973, 9.283, 22.199], [5.478, 4.39, 17.76], [7.407, 4.503, 15.243], [2.166, 2.283, 23.733], [6.76, 6.025, 18.193], [6.109, 2.087, 17.764], [2.93, 3.618, 18.132], [2.167, 9.283, 23.732], [0.282, 9.412, 19.915], [3.311, 7.533, 23.309], [7.088, 0.532, 21.906], [4.559, 4.04, 21.722], [1.838, 0.533, 21.919], [3.08, 5.932, 19.524], [0.726, 2.282, 22.201], [2.516, 5.869, 15.538], [9.029, 3.644, 16.294], [5.756, 5.693, 20.001], [9.858, 9.279, 23.672], [8.562, 7.529, 23.298], [9.67, 3.863, 19.57], [7.415, 2.28, 23.72], [1.668, 9.647, 18.096], [4.183, 7.668, 19.725], [0.725, 9.282, 22.2], [1.498, 7.574, 15.841], [7.089, 4.033, 21.907], [8.081, 9.273, 14.801], [10.255, 2.059, 15.874], [8.425, 10.135, 18.37], [7.085, 7.531, 21.914], [3.311, 4.032, 23.308], [9.857, 5.78, 23.669], [8.562, 4.03, 23.296], [0.094, 3.768, 17.774], [8.342, 4.75, 18.09], [4.608, 5.784, 23.684], [0.284, 0.789, 18.025], [2.165, 5.783, 23.728], [4.338, 4.169, 19.553], [7.864, 7.379, 19.196], [0.406, 5.686, 19.974], [4.61, 9.285, 23.678], [5.971, 5.78, 22.205], [5.641, 9.69, 13.639], [8.394, 2.328, 19.531], [8.658, 9.402, 12.665], [1.565, 4.11, 13.835], [3.819, 4.27, 16.3], [7.315, 7.764, 16.779], [4.788, 2.144, 16.284], [2.288, 3.091, 15.54], [8.68, 0.942, 12.455], [0.293, 2.696, 13.116], [1.12, 7.178, 17.979], [1.636, 6.103, 19.007], [9.903, 7.555, 19.456], [7.815, 2.054, 16.755], [4.959, 0.517, 13.511], [2.897, 9.033, 19.519], [2.319, 7.104, 12.054], [9.316, 0.168, 16.334], [0.307, 9.183, 16.581]]}, "structure_after_r2SCAN": {"cell_angstrom": [10.5, 10.5, 29.0], "elements": "Si Si O O Si O Si O Si Si O O O O O O Si O O Si O O Si O O O O O Si O O O O Si O O Si Si O O Si O Si Si O O Si Si O O O O O O Si O O O O O O O Si O O Si O Si Si O O Si O O O Hf Hf O Hf Hf O Hf Hf O O O O O O Hf O O O O O O O O O Hf Hf O O O Hf Hf O O O Hf O O O O Hf O Hf O O Hf Hf O Hf Hf Hf Hf O O O O O Hf O Hf O O O O O Hf O O O Hf Be O Lu Lu Lu O O O O O O Be Lu O O O Lu Lu O", "tags": "1010111100011110001000011011000000011001111000111010100111000110000100011122122211121221221112212221211211121222212111221211212111222211212111221111111111111111111", "positions_angstrom": [[9.999, 1.433, 12.349], [3.743, 7.962, 6.307], [9.98, 4.969, 14.698], [6.683, 7.696, 8.202], [9.719, 6.117, 13.538], [1.268, 7.704, 9.773], [5.626, 8.348, 11.155], [2.721, 5.647, 9.42], [7.82, 4.75, 7.36], [2.595, 2.684, 7.637], [5.491, 1.182, 6.474], [3.789, 2.81, 12.63], [3.104, 5.239, 12.476], [5.314, 9.15, 15.02], [6.09, 9.533, 10.127], [7.615, 5.301, 8.879], [2.109, 6.927, 8.617], [10.08, 1.79, 8.473], [6.267, 6.928, 10.606], [6.416, 6.373, 9.087], [4.412, 10.348, 8.436], [3.906, 3.559, 7.956], [4.159, 0.345, 6.899], [6.374, 8.92, 12.515], [8.231, 5.874, 12.893], [9.396, 4.462, 7.197], [5.465, 0.186, 17.376], [4.061, 8.117, 11.39], [6.806, 7.455, 6.59], [1.114, 6.364, 7.485], [6.284, 1.548, 8.97], [2.072, 2.208, 9.073], [2.573, 7.153, 5.455], [4.028, 4.717, 9.077], [5.128, 5.672, 8.424], [0.26, 1.426, 10.917], [10.46, 8.781, 9.516], [6.64, 1.864, 7.404], [7.368, 5.939, 6.335], [4.637, 1.079, 10.869], [1.727, 10.227, 13.431], [0.453, 5.931, 12.487], [6.677, 8.215, 15.111], [9.496, 8.738, 6.662], [3.752, 9.564, 6.007], [1.523, 3.654, 6.963], [3.942, 1.207, 12.305], [0.756, 1.245, 9.439], [4.559, 4.166, 10.498], [0.493, 5.216, 5.267], [5.712, 4.722, 12.848], [6.892, 3.44, 7.127], [0.138, 10.57, 13.2], [9.544, 8.254, 8.224], [1.056, 6.641, 5.893], [9.918, 7.578, 14.19], [9.66, 8.773, 10.873], [0.836, 10.128, 9.155], [3.296, 7.754, 7.872], [2.926, 1.389, 6.746], [8.011, 1.134, 7.007], [2.53, 0.407, 12.175], [4.342, 4.271, 12.101], [10.473, 7.84, 5.71], [5.292, 7.533, 5.975], [9.605, 1.288, 6.979], [10.063, 10.273, 6.597], [5.374, 0.378, 9.628], [0.107, 3.94, 6.259], [7.954, 8.522, 6.12], [10.096, 2.412, 5.871], [6.879, 5.462, 13.731], [2.281, 0.469, 14.721], [1.877, 8.599, 13.522], [1.366, 4.065, 21.595], [8.086, 0.564, 22.977], [3.914, 0.225, 15.85], [4.084, 7.57, 21.402], [2.839, 0.566, 22.987], [5.5, 2.316, 21.876], [4.962, 7.51, 17.729], [9.271, 0.753, 19.336], [1.208, 2.375, 16.863], [9.336, 4.068, 21.391], [2.539, 0.811, 17.314], [9.335, 0.567, 21.395], [4.135, 2.32, 23.353], [5.377, 9.102, 19.79], [4.085, 0.57, 21.399], [0.252, 5.816, 21.877], [0.029, 2.364, 19.8], [6.294, 6.893, 14.241], [5.15, 2.544, 19.473], [9.334, 7.568, 21.392], [1.365, 7.568, 21.597], [2.644, 8.864, 16.346], [9.383, 2.319, 23.351], [6.943, 9.317, 23.401], [6.942, 5.812, 23.406], [6.384, 9.044, 18.148], [5.5, 9.316, 21.879], [5.231, 4.365, 17.511], [7.237, 4.563, 15.008], [1.692, 2.317, 23.412], [6.462, 6.035, 17.912], [5.958, 2.16, 17.584], [2.65, 3.623, 17.812], [1.693, 9.317, 23.411], [-0.083, 9.451, 19.618], [2.837, 7.567, 22.988], [6.614, 0.566, 21.585], [4.085, 4.074, 21.401], [1.365, 0.567, 21.598], [2.69, 5.916, 19.174], [0.252, 2.316, 21.88], [2.263, 5.932, 15.206], [8.84, 3.699, 15.994], [5.333, 5.748, 19.698], [9.384, 9.313, 23.351], [8.088, 7.563, 22.978], [9.31, 3.895, 19.247], [6.941, 2.314, 23.4], [1.389, 9.71, 17.794], [3.82, 7.627, 19.382], [0.251, 9.316, 21.88], [1.224, 7.624, 15.564], [6.615, 4.066, 21.586], [7.825, 9.331, 14.734], [10.044, 2.122, 15.558], [8.128, 10.08, 18.076], [6.611, 7.564, 21.593], [2.837, 4.066, 22.988], [9.384, 5.814, 23.348], [8.088, 4.064, 22.976], [-0.161, 3.779, 17.501], [8.068, 4.798, 17.787], [4.134, 5.817, 23.363], [-0.008, 0.84, 17.733], [1.692, 5.817, 23.408], [3.992, 4.177, 19.262], [7.489, 7.372, 18.997], [0.006, 5.706, 19.653], [4.136, 9.319, 23.357], [5.498, 5.814, 21.884], [5.537, 9.73, 13.564], [7.99, 2.326, 19.1], [8.686, 9.293, 12.682], [1.318, 4.192, 13.59], [3.598, 4.291, 16.003], [7.096, 7.648, 16.56], [4.594, 2.184, 16.067], [2.07, 3.14, 15.248], [8.505, 0.859, 12.348], [-0.076, 2.829, 12.938], [0.734, 7.106, 17.607], [1.239, 6.061, 18.655], [9.542, 7.603, 19.096], [7.605, 2.114, 16.442], [4.77, 0.53, 13.521], [2.501, 8.961, 19.227], [2.25, 7.156, 11.935], [9.031, 0.254, 16.07], [0.025, 9.216, 16.297]]}, "run_times": ["melt and quench of 2 cells with the learned potential PET-MAD, 64 runs (163 atoms): 2,660 to 5,688 s each on 4 vCPUs (AMD EPYC, Intel Xeon).", "r²SCAN relaxation, 128 runs (163 atoms): 134 to 571 s each on 16 vCPUs (AMD EPYC, Intel Xeon).", "HSE06 single point, 4 runs (163 atoms): 427 to 854 s each on 16 vCPUs (AMD EPYC, Intel Xeon)."]}